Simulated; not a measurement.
{"formula": "Ca2CrN3", "space_group": "P-1", "property": "band gap under pressure", "method": {"name": "r²SCAN, from cells of slightly less and more volume with the shape and atoms relaxed, at 0 K", "program": "dft", "known_error": "In our tests of r²SCAN on nine mostly stiff crystals without moments, the gap's dE/d ln V was on average 1.0 eV from the measured one and its dE/dP 7 meV per GPa, though a soft crystal's error per GPa can be many times that."}, "structure": {"cell": {"a": 5.528, "b": 5.698, "c": 6.299, "alpha": 72.66, "beta": 67.86, "gamma": 63.79}, "sites": [["Ca", "2i", 0.0883, 0.186, 0.1749], ["Ca", "2i", 0.3436, 0.5522, 0.301], ["Cr", "2i", 0.3546, 0.0592, 0.6885], ["N", "2i", 0.1083, 0.3658, 0.7456], ["N", "2i", 0.3093, 0.9001, 0.4922], ["N", "2i", 0.406, 0.8289, 0.9248]], "relaxed_in": "r²SCAN", "starting_structure": "a measured one from the Crystallography Open Database"}, "values": {"gap_slope_with_pressure_meV_per_GPa": -15.4, "gap_slope_with_log_volume_eV": 1.62, "least_direct_gap_slope_with_log_volume_eV": 1.63, "hydrostatic_bulk_modulus_GPa": 105}, "ground_state": {"method": "r²SCAN", "program": "dft", "energy_above_hull_meV_per_atom": 0, "band_gap_eV": 1.02, "magnetic_order": "none"}, "notes_on_the_results": {"notes": ["With 2% less and more volume (steps of 0.02 in ln V), and the shape and atoms relaxed, the pressure changes by +2.19 and −2.01 GPa, which is a bulk modulus of 105 GPa. Each 1% of volume changes a by 0.58%, b by 0.34% and c by 0.30%, and the angles too.", "The r²SCAN gap changes by −34 meV when squeezed and by +31 meV when stretched, so dE/d ln V is 1.62 eV and dE/dP is −15.4 meV per GPa.", "The least direct gap changes by −34 meV when squeezed and by +31 meV when stretched, so its dE/d ln V is 1.63 eV and its dE/dP is −15.5 meV per GPa.", "The remaining notes are on the crystal's structure and ground state.", "At its size, the gap in r²SCAN is typically 20 to 40% too narrow, by our tests, and can be under half the real one."]}, "run_times": {"this_property": ["r²SCAN relaxation in a fixed cell, 9 runs (12 atoms, 280 k-points): from 25 s (3 steps) to 2.0 min (8 steps) on 16 vCPUs, summing to 9.2 min.", "r²SCAN single point with band energies, 3 runs (12 atoms, 60 k-points, bands at 95 k-points): 4 to 5 s each on 16 vCPUs (AMD EPYC), summing to 13 s.", "Together these used 2.5 vCPU-hours."]}}